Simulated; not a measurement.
{"formula": "CaY2S3", "space_group": "Immm", "property": "relaxed structure and formation energy", "method": {"name": "r²SCAN", "program": "dft", "known_error": "On compounds other than oxides and halides in our tests, it missed measured formation enthalpies by 0.06 eV per atom and volumes by 1.6% on average. Its competing phases and elements may have used any of our builds. Put on one zero, their energies agreed within 0.13 meV per atom in nine of ten, but about one magnetic run in fifty ended in another state."}, "notes": ["A learned potential took the relaxation's first steps, and DFT finished it. No distortion of lower symmetry was looked for, except any that an order of spins or orbitals brings, so the crystal may be unstable against one.", "The hull is built from a list of measured and predicted phases of these elements, in the same method. Most of those were relaxed by a learned potential and then loosely by DFT, which in a few left the potential's cell as it was.", "In our tests the cohesive energies of 22 transition metals missed by 0.4 eV per atom on average, and a compound carries its elements' errors in proportion.", "The states at the Fermi level are averaged over about 0.1 eV.", "A label such as S1 counts that element's sites, in the structure's order.", "The formation energy is relative to fcc Ca, hcp Y (ferromagnetic in r²SCAN, unlike the real metal; the moments lower that metal by about 40 meV per Y atom) and orthorhombic S₈."], "structure": {"cell": {"a": 3.92, "b": 5.563, "c": 11.849}, "sites": [["Ca", "2a", 0, 0, 0], ["Y", "4i", 0, 0, 0.3352], ["S", "2d", 0.5, 0, 0.5], ["S", "4j", 0.5, 0, 0.1679]], "relaxed_in": "r²SCAN", "before_relaxation": {"source": "a calculated one from the Alexandria database", "space_group": "Immm", "cell": {"a": 3.927, "b": 5.57, "c": 11.906}, "sites": [["Ca", "2a", 0, 0, 0], ["Y", "4i", 0, 0, 0.3347], ["S", "2d", 0.5, 0, 0.5], ["S", "4j", 0.5, 0, 0.1676]]}}, "values": {"formation_energy_eV_per_atom": -2.315, "energy_above_hull_meV_per_atom": 17, "cohesive_energy_eV_per_atom": 5.51, "band_gap_eV": 0.0, "states_at_fermi_level_per_eV_per_atom": 0.34, "unenhanced_sommerfeld_coefficient_mJ_per_K2_per_mol_of_atoms": 0.8, "density_g_per_cm3": 4.04, "volume_Å3_per_atom": 21.53, "magnetic_order": "none", "dimensions_of_bonding": 3, "is_polar": false, "nearest_neighbours_Å": {"Y–S": 2.77, "Ca–S": 2.78}, "neighbours": {"Ca": "6 S (2 at 2.78 and 4 at 2.79 Å) [CaS₆ octahedron]", "Y": "6 S (2 at 2.77, 2 at 2.78 and 2 at 2.79 Å) [YS₆ octahedron]", "S1": "4 Y at 2.77 Å and 2 Ca at 2.78 Å", "S2": "4 Y (2 at 2.78 and 2 at 2.79 Å) and 2 Ca at 2.79 Å"}, "shortest_distances_of_other_pairs_Å": {"Y–Y": 3.91, "Ca–Ca": 3.92, "Ca–Y": 3.92}, "lowest_mixture_of_other_formulas": [{"formula": "YS", "space_group": "Fm-3m", "share_of_atoms": 0.667, "formation_energy_eV_per_atom": -2.264, "structure_is_from": "the Materials Project"}, {"formula": "CaS", "space_group": "Fm-3m", "share_of_atoms": 0.333, "formation_energy_eV_per_atom": -2.461, "structure_is_from": "the Materials Project"}], "energy_above_that_mixture_meV_per_atom": 14}, "notes_on_the_results": {"notes": ["Through its 6 S, Ca shares edges with 2 Ca and 10 Y, and corners with 2 Ca (Ca–S–Ca 180°) and 4 Y. Through its 6 S, Y shares edges with 5 Ca and 7 Y, and corners with 2 Ca and 4 Y (Y–S–Y 179 to 180°).", "The crystal lies 17 meV per atom above another structure of this formula, one built by analogy with a form of CaSm₂S₃, in space group P-3m1. That structure has a formation energy of −2.333 eV per atom and 21.7 Å³ per atom, and is listed with 6 atoms in its primitive cell. On its own mesh of k-points, that structure's gap is zero in r²SCAN.", "No lower state came from starting with parallel or opposed spins."]}, "run_times": {"relaxation_and_ground_state": ["The learned potential PET-MAD, first guess at the structure, which DFT may not use (6 atoms): 10 s on 4 vCPUs (AMD EPYC).", "r²SCAN single point, 12 runs: from 7 s (6 atoms, 243 k-points, light settings) to 17 s (12 atoms, 150 k-points, spin-polarised, light settings) on 4 vCPUs (AMD EPYC), summing to 2.1 min.", "r²SCAN single point, 2 runs (12 atoms, spin-polarised, light settings): 8 s (150 k-points) and 10 s (200 k-points) on 16 vCPUs (AMD EPYC).", "r²SCAN relaxation (6 atoms, 320 k-points, 5 steps): 13 s on 4 vCPUs (AMD EPYC).", "r²SCAN single point with band energies (6 atoms, 360 k-points, bands at 249 k-points): 8 s on 16 vCPUs (AMD EPYC).", "Together these used 17 vCPU-minutes."]}}